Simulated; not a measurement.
{"material": "amorphous SiO₂/largely crystalline HfO₂ with an oxide layer of 75% Dy and 25% Al", "family": "dipole layers between amorphous silica and largely crystalline hafnia", "design": {"dopant": "Dy", "codopant": "Al", "share": 25}, "added_cations_1e14_per_cm2": {"Al": 1.81, "Dy": 5.44}, "method": "Learned potentials made this structure. NEP89 quenched the two films, and PET-MAD relaxed them, and then, with every mass set to 25 u, melted the middle of the stack at 5000 K, held it at 3200 K for 4.5 ps, cooled it to 1400 K in 9 ps and then to 100 K, and relaxed it. r²SCAN in our DFT code at 500 eV (PAW, Γ point, dipole correction) then relaxed it for up to 12 steps, towards 0.12 eV/Å. Atoms tagged 0 stayed where the potentials put them, and those tagged 2 moved as one body. The undoped stacks' and crystalline oxides' values were calculated beforehand in our DFT code, with the same PAW files. A threshold shift is the vacuum step of a blank, which is the same stack with a layer of HfO₂, less this stack's. The learned potential is poor for open 4f shells, so it melted Y in place of Dy, and only the DFT relaxation tells the two apart. There Dy is trivalent, with its 4f electrons held in the core, so their levels are left out of the gap.", "check_against_measurements": "This method missed its check: for six elements, differences between mean shifts were 0.32 V off, where 0.25 was allowed and predicting no change gives 0.44. That supports a large change's direction, and not its size. The other quantities are unchecked. Measured with Al alone, in other stacks: +40 mV for each 10¹⁴/cm² (Suarez-Segovia et al., IEEE Electron Device Letters), and +0.12 V for 0.56 nm of its oxide (Zheng et al., IEEE Transactions on Electron Devices, 2022). Measured with Dy alone, in other stacks: about −0.25 V from a 1 nm cap, of which an unknown share reached the interface (Van Elshocht et al., Journal of Vacuum Science and Technology B 27, 209, 2009).", "limits": "There is no silicon channel, gate metal or fixed charge, and the layer was put at the interface by hand. The potentials have no explicit long-range electrostatics. PET-MAD's energies favour large dipoles more than r²SCAN's do, so it probably exaggerates differences between layers. The slab's free faces can set its gap. The melt's height is fixed by an assumed volume for each oxide, which the added thickness mostly repeats.", "note": "This is one small glass. Its step scatters from glass to glass by 0.6 to 1.2 V, depending on the layer, so only the mean of many is a prediction. A state's shares are as our DFT code divides it among the atoms, and another division would give other shares.", "caution": "Some of these results are doubtful; see the notes after them.", "zero_of_the_shifts": "The blank only adds HfO₂ to HfO₂, which should shift nothing, yet its vacuum step lies 0.26 ± 0.05 V from that of the stack with no layer, for an unknown cause. So the zero of these shifts is unsure by about that much, and those from the blank were mostly more negative than the measured ones.", "threshold_shift_of_all_cells_V": {"mean": -0.287, "standard_error": 0.082, "cells": 128, "mean_from_the_stack_with_no_layer": -0.023}, "r2SCAN": {"vacuum_step_hafnia_less_silica_eV": -1.897, "slab_gap_eV": 4.028, "highest_filled_state_shares": {"O": 0.95, "Si": 0.01, "Hf": 0.02, "Dy": 0.02, "Al": 0.0}, "lowest_empty_state_shares": {"O": 0.39, "Si": 0.0, "Hf": 0.61, "Dy": 0.0, "Al": 0.0}, "threshold_shift_V": 0.217, "largest_force_left_eV_per_angstrom": 0.422, "dopants": {"Al": {"effective_coordination_number": 4.83, "oxygen_bond_angstrom": 1.866, "share_of_its_oxygens_on_Si": 0.2, "share_of_its_oxygens_on_Hf": 0.8}, "Dy": {"effective_coordination_number": 5.55, "oxygen_bond_angstrom": 2.285, "share_of_its_oxygens_on_Si": 0.67, "share_of_its_oxygens_on_Hf": 0.53}}, "Si_O_Si_bridges": 39, "oxygens_on_one_Si": 19, "O_O_bonds": 0}, "structure_from_the_learned_potentials": {"cell_angstrom": [10.5, 10.5, 29.0], "elements": "O O Si O O Si O Si Si O O O Si O O O O O O O O O O Si O O O O O Si Si O Si Si O O O O Si O O O O Si Si O Si Si Si O O Si Si O Si O O O Si O O O Si O Si O O Si O O O Si O O Hf O O O Hf O Hf O O O O O O Hf O O Hf O O O O O Hf O Hf O Hf O Hf O Hf Hf O Hf Hf Hf O Hf O O Hf O O Hf O Hf O Hf O O O O O O O O Hf Hf O Hf O O O O Hf O Hf O O O Dy O O O Dy Dy O Al O Dy Dy O Dy O O O O Al O O", "tags": "10111001000001111011110001100110010111100010001010000010110100100001101012122121121112211211112112221122221222212121212211221221111211122221121211111111111111111111", "positions_angstrom": [[6.642, 6.941, 11.152], [4.267, 9.809, 8.758], [2.205, 7.453, 10.959], [8.142, 9.283, 17.964], [0.359, 5.86, 14.024], [1.011, 0.326, 6.711], [6.202, 9.382, 6.838], [7.22, 0.21, 12.075], [4.406, 6.244, 7.18], [1.91, 1.123, 5.61], [3.037, 5.492, 7.571], [6.726, 3.792, 5.15], [10.164, 8.204, 6.598], [0.897, 6.649, 10.259], [8.24, 0.462, 13.34], [3.046, 6.001, 10.91], [8.655, 3.807, 11.346], [7.624, 4.59, 7.568], [3.668, 3.696, 11.531], [5.706, 0.093, 12.643], [4.358, 1.976, 14.155], [2.264, 8.662, 9.905], [8.337, 10.475, 7.829], [10.288, 6.881, 9.14], [7.386, 8.302, 8.877], [2.014, 4.002, 9.346], [7.69, 9.416, 11.202], [5.408, 3.419, 7.432], [9.9, 5.67, 8.134], [2.827, 8.807, 12.983], [3.019, 7.204, 15.738], [10.489, 1.35, 7.417], [3.357, 1.663, 6.136], [2.351, 4.431, 10.894], [8.288, 2.269, 6.497], [1.046, 4.412, 11.796], [2.816, 0.761, 10.366], [6.036, 2.27, 17.957], [7.645, 7.956, 10.435], [9.252, 4.658, 5.646], [2.946, 2.609, 7.417], [0.332, 9.541, 5.985], [3.728, 8.006, 11.904], [2.288, 4.052, 7.746], [7.985, 3.82, 6.178], [8.599, 2.178, 9.132], [7.828, 2.847, 10.41], [4.647, 9.438, 7.217], [2.762, 10.086, 9.308], [0.233, 6.815, 5.963], [1.908, 10.267, 7.935], [6.268, 4.406, 8.421], [8.918, 1.454, 7.735], [4.84, 5.424, 5.814], [3.619, 2.483, 15.508], [10.433, 8.205, 8.213], [3.077, 10.368, 13.112], [6.522, 3.736, 9.852], [7.622, 9.087, 7.492], [9.057, 7.075, 10.28], [4.16, 0.255, 6.364], [5.475, 5.844, 8.388], [8.104, 0.097, 14.931], [4.175, 7.852, 6.97], [10.364, 5.351, 6.602], [8.543, 8.26, 6.439], [1.026, 4.237, 6.745], [7.205, 2.559, 16.775], [7.288, 1.322, 15.735], [4.233, 2.712, 5.22], [7.121, 1.573, 11.173], [5.255, 3.833, 5.835], [7.995, 5.525, 14.283], [6.801, 0.644, 23.789], [6.993, 9.359, 19.648], [6.804, 4.143, 23.799], [1.55, 0.642, 23.79], [0.456, 0.572, 20.171], [2.845, 9.384, 23.421], [8.166, 7.548, 19.746], [7.008, 5.85, 19.656], [9.571, 2.391, 22.03], [6.97, 9.414, 15.015], [2.844, 5.128, 18.435], [8.229, 5.669, 17.905], [9.242, 7.643, 23.842], [6.849, 5.89, 21.838], [7.454, 7.437, 14.308], [5.724, 4.096, 20.062], [6.846, 9.393, 21.832], [4.542, 4.238, 18.21], [8.176, 0.62, 19.766], [5.659, 7.657, 20.177], [8.332, 4.075, 19.901], [6.85, 2.4, 21.836], [3.561, 2.601, 19.035], [1.339, 4.945, 15.4], [1.598, 5.888, 21.838], [2.848, 2.387, 23.423], [6.802, 7.645, 23.791], [9.315, 7.588, 18.036], [0.324, 9.081, 18.102], [8.097, 9.39, 23.416], [4.318, 9.386, 22.03], [0.184, 0.641, 22.316], [8.098, 2.389, 23.42], [2.751, 0.27, 19.171], [8.098, 5.89, 23.423], [2.846, 5.885, 23.425], [0.183, 7.64, 22.317], [3.991, 7.637, 23.848], [1.701, 2.183, 19.696], [3.996, 4.136, 23.85], [2.124, 3.071, 15.27], [5.432, 7.638, 22.32], [2.933, 7.744, 19.411], [4.32, 5.888, 22.037], [1.671, 6.044, 19.719], [1.55, 7.637, 23.793], [0.187, 4.141, 22.32], [0.181, 5.991, 18.426], [1.526, 9.251, 19.705], [9.242, 0.638, 23.841], [9.569, 9.392, 22.024], [3.21, 5.78, 15.008], [3.99, 0.632, 23.843], [1.6, 2.397, 21.836], [0.429, 7.637, 20.287], [5.646, 0.782, 20.158], [10.025, 4.464, 16.358], [4.477, 0.786, 18.399], [5.437, 4.14, 22.324], [2.953, 8.448, 14.594], [7.19, 2.35, 19.79], [0.49, 2.401, 18.174], [4.323, 2.39, 22.036], [1.596, 9.388, 21.834], [9.246, 4.139, 23.844], [5.432, 0.638, 22.318], [5.485, 6.076, 18.294], [9.813, 4.125, 18.436], [1.553, 4.14, 23.798], [8.89, 7.23, 16.01], [9.57, 5.89, 22.034], [9.684, 5.491, 12.183], [7.146, 4.006, 16.202], [1.428, 7.018, 16.166], [4.396, 3.597, 16.376], [4.975, 6.124, 12.163], [9.624, 0.455, 17.97], [8.455, 2.456, 17.845], [4.574, 7.695, 18.554], [0.715, 4.092, 20.126], [4.827, 10.27, 14.667], [4.034, 1.562, 11.916], [5.327, 9.415, 18.372], [0.09, 8.027, 14.577], [3.991, 7.784, 16.844], [5.584, 7.259, 13.818], [9.518, 10.263, 15.618], [3.864, 1.029, 16.414], [8.428, 5.251, 15.997], [8.996, 7.799, 13.171], [1.428, 8.111, 12.422]]}, "structure_after_r2SCAN": {"cell_angstrom": [10.5, 10.5, 29.0], "elements": "O O Si O O Si O Si Si O O O Si O O O O O O O O O O Si O O O O O Si Si O Si Si O O O O Si O O O O Si Si O Si Si Si O O Si Si O Si O O O Si O O O Si O Si O O Si O O O Si O O Hf O O O Hf O Hf O O O O O O Hf O O Hf O O O O O Hf O Hf O Hf O Hf O Hf Hf O Hf Hf Hf O Hf O O Hf O O Hf O Hf O Hf O O O O O O O O Hf Hf O Hf O O O O Hf O Hf O O O Dy O O O Dy Dy O Al O Dy Dy O Dy O O O O Al O O", "tags": "10111001000001111011110001100110010111100010001010000010110100100001101012122121121112211211112112221122221222212121212211221221111211122221121211111111111111111111", "positions_angstrom": [[6.885, 7.172, 11.454], [4.267, 9.809, 8.758], [2.262, 7.329, 10.828], [8.572, 9.018, 17.446], [0.416, 5.978, 13.568], [1.011, 0.326, 6.711], [6.202, 9.382, 6.838], [7.423, 0.199, 11.815], [4.406, 6.244, 7.18], [1.91, 1.123, 5.61], [3.037, 5.492, 7.571], [6.726, 3.792, 5.15], [10.164, 8.204, 6.598], [0.866, 6.503, 10.277], [8.522, 0.513, 12.964], [3.07, 5.855, 10.92], [8.76, 3.673, 11.332], [7.624, 4.59, 7.568], [3.812, 3.445, 11.286], [5.983, -0.256, 12.336], [4.864, 1.782, 13.708], [2.337, 8.37, 9.604], [8.337, 10.475, 7.829], [10.288, 6.881, 9.14], [7.386, 8.302, 8.877], [1.953, 3.977, 9.36], [8.063, 9.558, 10.885], [5.408, 3.419, 7.432], [9.9, 5.67, 8.134], [2.963, 8.784, 12.744], [3.369, 6.802, 15.112], [10.489, 1.35, 7.417], [3.357, 1.663, 6.136], [2.474, 4.254, 10.898], [8.288, 2.269, 6.497], [1.349, 4.174, 12.085], [2.706, 0.458, 10.463], [6.446, 2.088, 17.429], [7.773, 8.041, 10.422], [9.252, 4.658, 5.646], [2.946, 2.609, 7.417], [0.332, 9.541, 5.985], [3.828, 7.953, 11.648], [2.288, 4.052, 7.746], [7.985, 3.82, 6.178], [8.599, 2.178, 9.132], [7.827, 2.852, 10.381], [4.647, 9.438, 7.217], [2.73, 9.919, 9.282], [0.233, 6.815, 5.963], [1.908, 10.267, 7.935], [6.268, 4.406, 8.421], [8.918, 1.454, 7.735], [4.84, 5.424, 5.814], [4.021, 2.258, 14.988], [10.433, 8.205, 8.213], [3.389, 10.273, 13.005], [6.57, 3.828, 9.878], [7.622, 9.087, 7.492], [9.05, 7.02, 10.209], [4.16, 0.255, 6.364], [5.475, 5.844, 8.388], [8.479, -0.003, 14.502], [4.175, 7.852, 6.97], [10.364, 5.351, 6.602], [8.543, 8.26, 6.439], [1.026, 4.237, 6.745], [7.591, 2.413, 16.24], [7.591, 1.141, 15.283], [4.233, 2.712, 5.22], [6.994, 1.59, 11.044], [5.255, 3.833, 5.835], [8.183, 5.482, 13.727], [7.239, 0.343, 23.186], [7.362, 9.101, 19.046], [7.242, 3.842, 23.196], [1.988, 0.341, 23.187], [0.864, 0.281, 19.548], [3.283, 9.083, 22.818], [8.555, 7.277, 19.226], [7.457, 5.558, 19.084], [10.009, 2.09, 21.427], [7.403, 9.284, 14.652], [3.325, 4.822, 18.039], [8.673, 5.409, 17.352], [9.68, 7.342, 23.239], [7.287, 5.589, 21.234], [7.665, 7.41, 13.785], [6.182, 3.811, 19.519], [7.284, 9.092, 21.229], [4.987, 3.957, 17.691], [8.599, 0.369, 19.178], [6.049, 7.389, 19.579], [8.801, 3.807, 19.304], [7.288, 2.099, 21.232], [4.002, 2.303, 18.517], [1.599, 4.615, 14.359], [2.035, 5.587, 21.234], [3.286, 2.086, 22.82], [7.24, 7.344, 23.188], [9.721, 7.312, 17.566], [0.764, 8.783, 17.425], [8.535, 9.089, 22.813], [4.756, 9.085, 21.427], [0.622, 0.34, 21.713], [8.536, 2.088, 22.817], [3.163, -0.017, 18.594], [8.536, 5.589, 22.819], [3.284, 5.584, 22.822], [0.621, 7.339, 21.713], [4.429, 7.336, 23.244], [2.117, 1.909, 19.09], [4.434, 3.835, 23.246], [2.522, 2.792, 14.689], [5.87, 7.337, 21.716], [3.326, 7.466, 18.824], [4.758, 5.587, 21.434], [2.067, 5.76, 19.132], [1.987, 7.336, 23.189], [0.624, 3.84, 21.717], [0.606, 5.71, 17.822], [1.936, 8.96, 19.075], [9.68, 0.337, 23.238], [10.007, 9.091, 21.421], [3.585, 5.643, 13.939], [4.428, 0.331, 23.24], [2.038, 2.096, 21.233], [0.789, 7.382, 19.664], [6.091, 0.445, 19.56], [10.39, 4.226, 15.617], [4.882, 0.517, 17.851], [5.875, 3.839, 21.721], [2.956, 8.243, 14.312], [7.658, 2.108, 19.211], [0.935, 2.134, 17.546], [4.76, 2.089, 21.433], [2.034, 9.088, 21.23], [9.683, 3.838, 23.24], [5.869, 0.337, 21.714], [5.947, 5.779, 17.733], [10.265, 3.864, 17.754], [1.991, 3.839, 23.195], [9.174, 7.041, 15.531], [10.008, 5.59, 21.43], [9.729, 5.483, 11.923], [7.54, 3.851, 15.642], [1.908, 6.293, 15.601], [4.743, 3.429, 15.84], [4.987, 6.146, 12.2], [10.055, 0.213, 17.425], [8.874, 2.241, 17.258], [4.965, 7.367, 17.962], [1.117, 3.795, 19.522], [5.212, 9.874, 14.355], [4.337, 1.329, 11.628], [5.694, 9.107, 17.714], [0.373, 7.972, 14.299], [4.335, 7.265, 16.279], [5.627, 7.534, 13.743], [9.904, 10.174, 15.155], [4.236, 0.828, 15.93], [8.797, 5.126, 15.407], [9.262, 7.959, 12.863], [1.54, 8.196, 12.153]]}, "notes_on_the_results": {"known_limit": "Where our DFT code holds a lanthanide's 4f shell in the core, it uses pslibrary's PAW files with an added f projector. That projector was set by agreement with VASP, so a repeat in VASP isn't wholly independent. "}, "run_times": ["melt and quench of 2 cells with the learned potential PET-MAD, 64 runs (164 atoms): 2,226 to 5,604 s each on 4 vCPUs (AMD EPYC, Intel Xeon).", "r²SCAN relaxation in our DFT code, 128 runs (164 atoms): 126 to 999 s each on 16 vCPUs (AMD EPYC, Intel Xeon).", "HSE06 single point in our DFT code, 4 runs (164 atoms): 630 to 1,630 s each on 16 vCPUs (AMD EPYC, Intel Xeon)."]}